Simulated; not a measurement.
{"formula": "Ag2SnGeS4", "space_group": "Pmn2_1", "property": "point defect", "of": {"defect": "Dy on Sn's site"}, "method": {"name": "HSE06 supercell at one k-point, with the atoms held where r²SCAN left them after a search in PBEsol, and corrected for its size, with the 4f electrons of Dy held in the core, as many as Dy³⁺ has", "program": "VASP 6.6.1, with our DFT code for the band gap and the permittivities, and pydefect 0.10.1 for the correction", "known_error": "This sort of defect wasn't checked systematically, but donors' levels deeper than 0.1 eV were 0.3 eV from measured ones on average, and anion vacancies' 0.5 eV; any level at which the 4f shell of Dy gains or loses an electron is missing, and so is any charge that needs one."}, "notes": ["Charges from +1 to −1 were calculated, in a supercell of 64 atoms whose images lie 12.5 Å apart. There, at one mean-value k-point, away from Γ, VASP relaxed twelve defect structures with PBEsol, and then, with r²SCAN, the best at each charge that the defect held. A relaxation stops, often at its first step in the second functional, once it is predicted to gain under 4 meV more in the first or 8 meV in the second, and that gain is counted. One that runs out of steps may have up to 50 meV left. The size correction (after Kumagai and Oba) uses a static permittivity of 10 to 25 by axis.", "The 4f electrons of Dy are held in the core, so any band edge, level or trapping that they would bring is left out.", "This Dy has its usual valence at a charge of +1, so at −1 the last electrons may be trapped on the host's atoms beside it. Only the nearest neighbours are listed, so longer bonds may be left out.", "The remaining notes are on the crystal's structure and ground state.", "r²SCAN puts Cu's and Ag's filled d levels too high, so such a compound's gap is typically 0.6 to 1.1 eV too narrow, and can close."], "caution": "Some of these results are doubtful; see the notes after them.", "values": {"host_band_gap_eV": 2.19}, "structure": {"cell": {"a": 9.177, "b": 6.549, "c": 6.229}, "sites": [["Ag", "4b", 0.2464, 0.2007, 0], ["Sn", "2a", 0, 0.7357, 0.0324], ["Ge", "2a", 0, 0.3385, 0.4964], ["S", "2a", 0, 0.347, 0.1324], ["S", "2a", 0, 0.663, 0.6123], ["S", "4b", 0.2037, 0.1863, 0.5945]], "relaxed_in": "r²SCAN", "starting_structure": "a calculated one from the Alexandria database"}, "ground_state": {"method": "r²SCAN", "program": "our DFT code", "energy_above_hull_meV_per_atom": 11, "magnetic_order": "none"}, "notes_on_the_results": {"notes": ["VASP then ran HSE06 on two of the defect's structures and on the perfect cell, with the atoms held. Those are the states that were stable in r²SCAN or might become so, and the hybrid hasn't tested any other charge. The valence-band top is the perfect cell's highest level, moved by r²SCAN's step from its k-point to the true top, and the gap of 2.2 eV is HSE06's by our DFT code. These values leave out spin–orbit coupling, which narrows the ground state's gap by 0.02 eV.", "As the Fermi level rises through the gap, the defect's charge seems to go from +1 to −1. (+1/−1) isn't settled: at a charge of 0, the search for a trapped electron found only one that has at most a quarter of its orbital on any one atom, and whose depth this method can't give. Such a carrier can still be a small polaron that one atom shares with its neighbours. By r²SCAN or r²SCAN+rVV10, with the self-interaction taken out, most that we examined had over two thirds of their orbital on seven atoms. Whatever that state's energy, the charges +1 and −1 cross 1.49 eV above the valence-band top and 0.70 eV below the conduction-band bottom, so the donor level is at least that deep. The charge of −1 may not be stable at all, since the state at a charge of 0 may lie lower.", "Counting from the valence-band top, the study from r²SCAN's energies, in the same gap, has (+1/−1) unsettled at 1.36 eV.", "At a charge of +1, it has 5 S at 2.60 to 2.99 Å, where Sn had 4 S at 2.62 to 2.79 Å, and lies 0.4 Å off the site. At a charge of −1, it has 4 S at 2.46 to 2.67 Å, where Sn had 4 S at 2.62 to 2.79 Å, and lies 0.8 Å off the site, and one S atom has moved 1.1 Å towards the defect's site."]}, "run_times": {"this_property": ["Our DFT code, r²SCAN single point (16 atoms, 24 k-points): 12 s on 4 vCPUs (AMD EPYC).", "Our DFT code, HSE06 single point with band energies (16 atoms, 24 k-points, bands at 9 k-points): 3.4 min on 16 vCPUs (AMD EPYC).", "Our DFT code, r²SCAN single point with band energies (16 atoms, 64 k-points, bands at 4 k-points): 21 s on 4 vCPUs (Intel Xeon).", "Our DFT code, r²SCAN DFPT Γ-point phonons, permittivity and Born charges with their ground state (16 atoms, 36 k-points, 567-point k-mesh for the density and further k-points of its own for the field's response): 5.6 min on 16 vCPUs (AMD EPYC).", "pydefect, finite-size charge corrections, 20 runs: 2 to 4 s each on 4 vCPUs (AMD EPYC), summing to 47 s.", "Its runs, timed or not, include those on the perfect crystal, and the semilocal search for the defect's structures."]}}